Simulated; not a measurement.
{"formula": "WSe2", "space_group": "P6_3/mmc", "property": "the optical frequencies, with the atoms that move in each", "method": {"name": "lattice dynamics at Γ, starting from the crystal as relaxed in PBE+U (U = 6.2 eV on W)", "program": "our DFT code", "run_in": "PBE+U", "as_run": ["Our DFT code calculated the vibrations at Γ by perturbation theory in PBE+U, for the relaxed crystal."], "in_general": "The harmonic frequencies at the zone centre of the primitive cell are calculated in the ground state's own method and magnetic order, for a metal or an insulator. They leave out the longitudinal shift, anharmonicity and the rest of the zone, so they can't show that a crystal is stable. Against 15 or more crystals' measurements, r²SCAN's and HSE06's highest frequency was typically 2 or 3% off, more if soft. Our DFT code gives the force constants, or VASP the forces on displaced atoms, from which our own scripts take them. The scripts impose the crystal's symmetry and the acoustic sum rule, and find the modes."}, "notes": ["Our DFT code calculated the vibrations at Γ by perturbation theory in PBE+U, for the relaxed crystal."], "caution": "Some of these results are doubtful; see the notes after them.", "structure": {"cell": {"a": 3.337, "c": 15.137}, "sites": [["W", "2c", "1/3", "2/3", 0.25], ["Se", "4f", "1/3", "2/3", 0.6395]], "relaxed_in": "PBE+U (U = 6.2 eV on W)", "starting_structure": "a measured one from the Crystallography Open Database"}, "values": {"lowest_optical_vibration_at_Γ_in_cm⁻¹": 5, "highest_vibration_at_Γ_without_the_longitudinal_shift_in_cm⁻¹": 300}, "notes_on_the_results": {"notes": ["Optical vibrations at Γ in cm⁻¹, each with the element that has the largest share of its kinetic energy: 5 (×2, 54% W), 7 (54% W), 162 (×2, 100% Se), 162 (×2, 100% Se), 224 (×2, 54% Se), 224 (×2, 54% Se), 241 (100% Se), 241 (100% Se), 299 (54% Se), 300 (54% Se). In a polar crystal these are the transverse frequencies.", "The lowest frequency is too near zero to tell whether the crystal would distort, since for such a vibration a real one under 20 cm⁻¹ can't be told from an imaginary one.", "Each element's frequency in cm⁻¹, if one of its atoms moved in every primitive cell, all in step, with the other atoms held, as a root mean square over sites and directions: W 171 and Se 188. That leaves out the forces between an atom and its own copies, the nearest 3.3 Å away, so an atom that moved alone could be far faster. The root mean square of all the frequencies at Γ, with the three acoustic ones as zero, is 183 cm⁻¹."], "on_the_method": {"caveats": ["The lowest frequency is too near zero to tell whether the crystal would distort, since for such a vibration a real one under 20 cm⁻¹ can't be told from an imaginary one.", "Its layers, chains or molecules are all but unbound in this functional, so its volume probably depends on where the relaxation stopped."]}}, "run_times": {"this_calculation": ["Our DFT code, PBE+U DFPT Γ-point phonons with their ground state, 2 runs (6 atoms): 41 s (363 k-points) and 84 s (1,200 k-points) on 16 vCPUs."]}}